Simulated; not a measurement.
{"formula": "Ca2TiPd3Sb4", "space_group": "P-4m2", "property": "altermagnetism and spin splitting", "method": {"name": "r²SCAN", "program": "dft", "known_error": "Its classing of a given order agreed with a second analysis for all 137 antiferromagnets in our tests, so it is as sure as the calculated order and structure."}, "notes": ["The values leave out spin–orbit coupling.", "The remaining notes are on the crystal's structure and ground state.", "r²SCAN can give a metal moments that are too large, or that the real one lacks, and can choose the wrong order."], "caution": "The crystal's structure or ground state is in some doubt; see the notes after the results.", "structure": {"cell": {"a": 4.444, "c": 11.601}, "sites": [["Ca", "2g", 0, 0.5, 0.2549], ["Ti", "1a", 0, 0, 0], ["Pd", "1b", 0.5, 0.5, 0], ["Pd", "2g", 0, 0.5, 0.6369], ["Sb", "1c", 0.5, 0.5, 0.5], ["Sb", "1d", 0, 0, 0.5], ["Sb", "2g", 0, 0.5, 0.863]], "relaxed_in": "r²SCAN", "starting_structure": "a calculated one from the Alexandria database"}, "values": {"is_altermagnet": false, "largest_spin_moment_within_a_sphere_μB": 0.53}, "ground_state": {"method": "r²SCAN", "program": "dft", "energy_above_hull_meV_per_atom": 69, "magnetic_order": "antiferromagnetic", "kind_of_order_is_decided_in_this_method": false}, "notes_on_the_results": {"notes": ["In the calculated order, spins are parallel out to 9.94 Å, and opposed in all of the Ti–Ti pairs at 11.60 Å and in all at 12.42 Å. The real crystal's pattern can be another.", "It isn't an altermagnet, since a translation takes one spin's atoms to the other's, which makes the two spins' bands the same at every k-point. None of the orders that were searched is one.", "The remaining notes are on the crystal's structure and ground state.", "The magnetic order is undecided, since the lowest states are too close to rank with confidence."]}}